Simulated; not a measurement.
{"formula": "CuSiO3", "space_group": "Pmma", "property": "relaxed structure and formation energy", "method": {"name": "r²SCAN+rVV10", "program": "dft", "known_error": "On layered crystals in our tests, it missed measured formation enthalpies by 0.08 eV per atom and volumes by 1.9% on average. Its competing phases and elements may have used one too. Put on one zero, their energies agreed within 0.13 meV per atom in nine of ten, but about one magnetic run in fifty ended in another state."}, "notes": ["A learned potential took the relaxation's first steps, and DFT finished it. No distortion of lower symmetry was looked for, except any that an order of spins or orbitals brings, so the crystal may be unstable against one.", "The hull is built from a list of measured and predicted phases of these elements, in the same method. Most of those were relaxed by a learned potential and then loosely by DFT, which in a few left the potential's cell as it was.", "In our tests the cohesive energies of 22 transition metals missed by 0.4 eV per atom on average, and a compound carries its elements' errors in proportion.", "A label such as O1 counts that element's sites, in the structure's order.", "The formation energy is relative to fcc Cu, diamond Si and O₂ molecules.", "A non-collinear magnetic order, of which none was calculated, may be lower.", "Its gap is called direct or indirect in the zone of the magnetic cell, which is 4 times as large as the crystal's primitive cell and folds its bands.", "Without a U, the gap in r²SCAN+rVV10 of a compound with moments on an open d shell can be several times too narrow.", "r²SCAN+rVV10 can choose the wrong magnetic order, or give one to a crystal that really has none."], "values": {"formation_energy_eV_per_atom": -2.098, "energy_above_hull_meV_per_atom": 56, "cohesive_energy_eV_per_atom": 5.6, "band_gap_eV": 1.76, "gap_is_direct": true, "least_direct_gap_eV": 1.76, "density_g_per_cm3": 4.14, "volume_Å3_per_atom": 11.21, "magnetic_order": "antiferromagnetic", "kind_of_order_is_decided_in_this_method": true, "net_moment_μB_per_formula_unit": 0.0, "dimensions_of_bonding": 2, "is_polar": false, "nearest_neighbours_Å": {"Si–O": 1.62, "Cu–O": 1.91}, "neighbours": {"Cu": "4 O at 1.91 Å [CuO₄ square, angles 84 to 96°]", "Si": "4 O (2 at 1.62 and 2 at 1.66 Å) [SiO₄ tetrahedron, angles 107 to 117°]", "O1": "2 Si at 1.66 Å (117° apart)", "O2": "1 Si at 1.62 Å and 2 Cu at 1.91 Å"}, "shortest_distances_of_other_pairs_Å": {"Cu–Cu": 2.83, "Si–Si": 2.83, "Cu–Si": 3.2}, "lowest_mixture_of_other_formulas": [{"formula": "SiO2", "space_group": "P3_221", "share_of_atoms": 0.6, "formation_energy_eV_per_atom": -3.055, "structure_is_from": "the Materials Project"}, {"formula": "CuO", "space_group": "C2/c", "share_of_atoms": 0.4, "formation_energy_eV_per_atom": -0.803, "structure_is_from": "the Materials Project"}], "energy_above_that_mixture_meV_per_atom": 56}, "measured": ["Measured on Cu6Si6O18 (dehydrated dioptase, R-3): band gap 3.52 eV (powder, 300 K, UV-VIS reflectance).", "Measured on CuSiO3 (R-3): volume 15.50 Å³/atom (diffraction)."], "structure": {"cell": {"a": 8.578, "b": 2.833, "c": 4.613}, "sites": [["Cu", "2a", 0, 0, 0], ["Si", "2f", 0.25, 0.5, 0.4125], ["O", "2e", 0.25, 0, 0.6014], ["O", "4j", 0.0937, 0.5, 0.2165]], "relaxed_in": "r²SCAN+rVV10", "before_relaxation": {"source": "a calculated one from the Materials Project", "space_group": "Pmma", "cell": {"a": 8.958, "b": 2.86, "c": 4.918}, "sites": [["Cu", "2a", 0, 0, 0], ["Si", "2f", 0.25, 0.5, 0.3779], ["O", "2e", 0.25, 0, 0.5548], ["O", "4j", 0.0973, 0.5, 0.1957]]}}, "notes_on_the_results": {"notes": ["Through its 4 O, Cu shares edges with 2 Cu, and corners with 4 Si. Through its 4 O, Si shares corners with 4 Cu and 2 Si (Si–O–Si 117°).", "The strongest bonds, judged by their lengths, form layers, and the shortest contact between those is Cu–O at 2.82 Å.", "An estimate puts this formula's other structure higher. It rests on a stored DFT result in the DFT code's r²SCAN, shifted by a fit to the scale of the DFT code's r²SCAN+rVV10. Only the shift depends on a structure that a learned potential relaxed. The nearest is in space group R-3, and is estimated to lie about 15 meV per atom higher.", "The relaxed crystal is itself among the listed phases, one from the Materials Project, and the Materials Project or the COD lists a sample in its space group."]}, "run_times": {"relaxation_and_ground_state": ["r²SCAN+rVV10 single point, 17 runs: from 5 s (10 atoms, 72 k-points, spin-polarised) to 24 s (20 atoms, 48 k-points, spin-polarised, light settings) on 4 vCPUs, summing to 3.6 min.", "r²SCAN+rVV10 single point (40 atoms, 36 k-points, spin-polarised, light settings): 6 s on 16 vCPUs (AMD EPYC).", "r²SCAN+rVV10 relaxation, 7 runs (spin-polarised): from 5 s (10 atoms, 324 k-points, 2 steps) to 19 s (20 atoms, 192 k-points, 2 steps) on 16 vCPUs, summing to 79 s.", "r²SCAN+rVV10 single point with band energies, 2 runs (40 atoms, 96 k-points, spin-polarised): 19 s (bands at 18 k-points) and 22 s (bands at 32 k-points) on 16 vCPUs (AMD EPYC).", "Together these used 48 vCPU-minutes."]}}